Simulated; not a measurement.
{"material": "amorphous SiO₂/largely crystalline HfO₂ with an oxide layer of 50% Ag and 50% Sr, at 10.9×10¹⁴ cations/cm²", "family": "thinner and thicker dipole layers between amorphous silica and largely crystalline hafnia", "design": {"dopant": "Ag", "codopant": "Sr", "share": 50, "cations": 12}, "added_cations_1e14_per_cm2": {"Ag": 5.44, "Sr": 5.44}, "method": "Learned potentials made this structure. NEP89 quenched the two films, and PET-MAD relaxed them, and then, with every mass set to 25 u, melted the middle of the stack at 5000 K, held it at 3200 K for 4.5 ps, cooled it to 1400 K in 9 ps and then to 100 K, and relaxed it. r²SCAN at 500 eV (PAW, Γ point, dipole correction) then relaxed it for up to 12 steps, towards 0.12 eV/Å. Atoms tagged 0 stayed where the potentials put them, and those tagged 2 moved as one body. The undoped stacks' and crystalline oxides' values were calculated beforehand in the DFT code, with the same PAW files. A threshold shift is the vacuum step of a blank, which is the same stack with a layer of HfO₂, less this stack's. The blank's layer has as many cations as this one. What HSE06 adds to the blank is taken from a blank with eight. No cell was tested for whether bonds still join the silica to the hafnia.", "check_against_measurements": "At this dose the method failed its check. With La, Al and Y, mean shifts from the blank were 0.37 V off, where predicting no shift gives 0.29, though the three came out in the measured order. From the stack with no layer, which wasn't the check's zero, they were 0.20 V off. The measured values were interpolated or scaled from other doses, and the other elements and quantities are unchecked at this one. No measured shift was compared for Ag. Measured with Sr alone, in other stacks: the most negative of five caps of unknown dose (Kirsch et al., Applied Physics Letters, 2008), whose shifts were 0.25 to 0.6 V in size (Sivasubramani et al., VLSI Symposium 2007).", "limits": "There is no silicon channel, gate metal or fixed charge, and the layer was put at the interface by hand. The potentials have no explicit long-range electrostatics. PET-MAD's energies favour large dipoles more than r²SCAN's do, so it probably exaggerates differences between layers. The slab's free faces can set its gap. The melt's height is fixed by an assumed volume for each oxide, which the added thickness mostly repeats.", "note": "This is one small glass. Its step scatters from glass to glass by 0.6 to 1.2 V, depending on the layer, so only the mean of many is a prediction. A state's shares are as the DFT code divides it among the atoms, and another division would give other shares.", "zero_of_the_shifts": "The blank only adds HfO₂ to HfO₂, which should shift nothing, yet its vacuum step lies 0.41 ± 0.05 V from that of the stack with no layer, for an unknown cause. So the zero of these shifts is unsure by about that much, and those from the blank were mostly more negative than the measured ones.", "threshold_shift_of_all_cells_V": {"mean": -1.502, "standard_error": 0.084, "cells": 121, "mean_from_the_stack_with_no_layer": -1.075}, "r2SCAN": {"vacuum_step_hafnia_less_silica_eV": -0.277, "slab_gap_eV": 1.566, "highest_filled_state_shares": {"Si": 0.0, "O": 0.51, "Hf": 0.03, "Ag": 0.46, "Sr": 0.01}, "lowest_empty_state_shares": {"Si": 0.02, "O": 0.37, "Hf": 0.02, "Ag": 0.58, "Sr": 0.01}, "threshold_shift_V": -0.986, "largest_force_left_eV_per_angstrom": 1.026, "dopants": {"Ag": {"effective_coordination_number": 2.3, "oxygen_bond_angstrom": 2.216, "share_of_its_oxygens_on_Si": 0.69, "share_of_its_oxygens_on_Hf": 0.31}, "Sr": {"effective_coordination_number": 5.27, "oxygen_bond_angstrom": 2.539, "share_of_its_oxygens_on_Si": 0.68, "share_of_its_oxygens_on_Hf": 0.36}}, "Si_O_Si_bridges": 42, "oxygens_on_one_Si": 12, "O_O_bonds": 0}, "structure_from_the_learned_potentials": {"cell_angstrom": [10.5, 10.5, 30.0], "elements": "Si Si O O Si O Si O Si Si O O O O O O Si O O Si O O Si O O O O O Si O O O O Si O O Si Si O O Si O Si Si O O Si Si O O O O O O Si O O O O O O O Si O O Si O Si Si O O Si O O O Hf Hf O Hf Hf O Hf Hf O O O O O O Hf O O O O O O O O O Hf Hf O O O Hf Hf O O O Hf O O O O Hf O Hf O O Hf Hf O Hf Hf Hf Hf O O O O O Hf O Hf O O O O O Hf O O O Hf Ag Sr Ag Ag Sr Ag Sr O Ag O Sr O Sr O Ag Sr O O O O O", "tags": "101011110001111000100001101100000001100111100011101010011100011000010001112212221112122122111221222121121112122221211122121121211122221121211122111111111111111111111", "positions_angstrom": [[3.838, 0.106, 14.299], [3.743, 7.962, 6.246], [8.365, 6.469, 12.636], [6.683, 7.696, 8.141], [7.731, 7.499, 11.614], [1.155, 7.778, 9.596], [5.381, 9.311, 11.944], [2.727, 5.629, 9.311], [7.82, 4.75, 7.299], [2.595, 2.684, 7.575], [5.491, 1.182, 6.412], [1.591, 2.718, 13.288], [4.052, 3.406, 12.697], [4.917, 10.419, 13.069], [5.878, 10.03, 10.55], [7.615, 5.301, 8.817], [2.109, 6.927, 8.555], [10.08, 1.79, 8.411], [6.638, 6.763, 10.584], [6.416, 6.373, 9.025], [4.412, 10.348, 8.374], [3.906, 3.559, 7.894], [4.159, 0.345, 6.838], [0.468, 0.858, 15.482], [6.798, 8.606, 12.394], [9.396, 4.462, 7.135], [2.872, 4.148, 15.042], [4.381, 1.627, 10.656], [6.806, 7.455, 6.529], [1.114, 6.364, 7.423], [6.284, 1.548, 8.908], [2.072, 2.208, 9.011], [2.573, 7.153, 5.393], [4.028, 4.717, 9.015], [5.128, 5.672, 8.362], [0.209, 2.498, 10.944], [9.962, 7.434, 9.538], [6.64, 1.864, 7.343], [7.368, 5.939, 6.273], [0.711, 5.614, 15.158], [0.196, 2.22, 12.594], [2.319, 10.158, 13.846], [0.668, 10.339, 14.265], [9.496, 8.738, 6.601], [3.752, 9.564, 5.946], [1.523, 3.654, 6.902], [3.056, 3.035, 13.89], [0.692, 1.597, 9.631], [4.663, 4.193, 10.376], [0.493, 5.216, 5.206], [9.866, 5.926, 9.884], [6.892, 3.44, 7.066], [9.476, 3.049, 13.184], [9.544, 8.254, 8.162], [1.056, 6.641, 5.831], [4.091, 8.39, 11.656], [8.967, 8.242, 10.686], [0.699, 0.076, 10.036], [3.296, 7.754, 7.81], [2.926, 1.389, 6.684], [8.011, 1.134, 6.946], [0.158, 0.6, 12.853], [4.981, 2.99, 11.423], [10.473, 7.84, 5.648], [5.292, 7.533, 5.913], [9.605, 1.288, 6.917], [10.063, 10.273, 6.536], [5.152, 0.632, 9.626], [0.107, 3.94, 6.198], [7.954, 8.522, 6.059], [10.096, 2.412, 5.809], [2.247, 5.611, 15.633], [5.933, 3.997, 19.079], [8.548, 7.526, 18.906], [1.998, 3.983, 22.977], [8.718, 0.482, 24.359], [7.244, 2.257, 19.234], [4.716, 7.488, 22.784], [3.471, 0.484, 24.369], [6.132, 2.233, 23.259], [8.649, 2.224, 20.76], [2.055, 9.152, 19.657], [1.87, 2.46, 19.429], [9.968, 3.986, 22.773], [0.623, 2.319, 21.142], [9.967, 0.485, 22.777], [4.767, 2.237, 24.735], [5.988, 9.177, 21.024], [4.717, 0.488, 22.781], [0.884, 5.734, 23.259], [6.792, 2.114, 17.124], [0.967, 0.475, 19.335], [8.691, 9.286, 20.738], [9.966, 7.485, 22.774], [1.997, 7.486, 22.979], [7.027, 9.131, 17.138], [10.015, 2.236, 24.733], [7.575, 9.235, 24.783], [7.574, 5.73, 24.788], [7.322, 9.23, 19.081], [6.132, 9.234, 23.261], [3.211, 7.266, 19.396], [5.545, 5.73, 21.144], [2.324, 2.234, 24.794], [9.751, 7.512, 20.593], [9.841, 0.501, 20.634], [3.591, 2.023, 20.349], [2.325, 9.235, 24.794], [0.656, 9.21, 21.179], [3.469, 7.484, 24.371], [7.246, 0.484, 22.967], [4.717, 3.991, 22.783], [1.997, 0.484, 22.981], [3.613, 10.128, 18.818], [0.884, 2.234, 23.262], [5.983, 2.218, 21.091], [7.416, 5.804, 18.839], [7.554, 5.942, 16.84], [10.016, 9.23, 24.733], [8.721, 7.48, 24.36], [9.691, 4.03, 20.602], [7.574, 2.232, 24.782], [4.645, 0.313, 20.583], [4.741, 7.556, 20.679], [0.883, 9.233, 23.262], [1.741, 5.795, 19.161], [7.247, 3.984, 22.969], [8.452, 3.952, 18.889], [8.616, 0.515, 18.873], [2.977, 4.412, 19.938], [7.244, 7.482, 22.975], [3.469, 3.984, 24.37], [10.016, 5.731, 24.73], [8.72, 3.981, 24.358], [0.637, 5.774, 21.043], [3.713, 1.727, 14.629], [4.766, 5.735, 24.745], [6.055, 0.51, 19.145], [2.324, 5.735, 24.79], [4.746, 3.862, 20.659], [0.704, 7.624, 19.095], [8.565, 5.762, 20.683], [4.768, 9.236, 24.74], [6.13, 5.732, 23.266], [7.153, 3.972, 16.408], [0.518, 3.257, 16.236], [7.331, 0.392, 15.936], [3.742, 7.342, 13.42], [8.606, 4.386, 11.218], [9.864, 0.399, 17.186], [9.246, 6.969, 14.953], [4.359, 9.942, 15.634], [8.726, 10.432, 9.925], [2.252, 2.344, 17.561], [4.38, 1.342, 17.191], [3.402, 9.204, 21.147], [4.881, 7.952, 16.877], [6.524, 2.947, 11.807], [7.347, 2.536, 13.918], [1.628, 9.132, 11.622], [0.53, 4.029, 19.029], [0.038, 8.89, 14.249], [3.327, 6.754, 15.322], [2.178, 5.451, 17.256], [5.984, 7.416, 19.061]]}, "structure_after_r2SCAN": {"cell_angstrom": [10.5, 10.5, 30.0], "elements": "Si Si O O Si O Si O Si Si O O O O O O Si O O Si O O Si O O O O O Si O O O O Si O O Si Si O O Si O Si Si O O Si Si O O O O O O Si O O O O O O O Si O O Si O Si Si O O Si O O O Hf Hf O Hf Hf O Hf Hf O O O O O O Hf O O O O O O O O O Hf Hf O O O Hf Hf O O O Hf O O O O Hf O Hf O O Hf Hf O Hf Hf Hf Hf O O O O O Hf O Hf O O O O O Hf O O O Hf Ag Sr Ag Ag Sr Ag Sr O Ag O Sr O Sr O Ag Sr O O O O O", "tags": "101011110001111000100001101100000001100111100011101010011100011000010001112212221112122122111221222121121112122221211122121121211122221121211122111111111111111111111", "positions_angstrom": [[3.696, -0.338, 14.108], [3.743, 7.962, 6.246], [8.365, 6.326, 12.639], [6.683, 7.696, 8.141], [7.787, 7.39, 11.633], [1.179, 7.788, 9.595], [5.399, 9.013, 11.735], [2.727, 5.626, 9.304], [7.82, 4.75, 7.299], [2.595, 2.684, 7.575], [5.491, 1.182, 6.412], [1.859, 2.234, 12.746], [4.295, 3.15, 12.74], [4.585, 10.041, 12.726], [5.926, 9.901, 10.452], [7.615, 5.301, 8.817], [2.109, 6.927, 8.555], [10.08, 1.79, 8.411], [6.68, 6.72, 10.581], [6.416, 6.373, 9.025], [4.412, 10.348, 8.374], [3.906, 3.559, 7.894], [4.159, 0.345, 6.838], [0.585, 0.859, 15.096], [6.818, 8.511, 12.373], [9.396, 4.462, 7.135], [2.665, 3.723, 14.73], [4.425, 1.526, 10.635], [6.806, 7.455, 6.529], [1.114, 6.364, 7.423], [6.284, 1.548, 8.908], [2.072, 2.208, 9.011], [2.573, 7.153, 5.393], [4.028, 4.717, 9.015], [5.128, 5.672, 8.362], [0.096, 2.357, 10.844], [9.981, 7.436, 9.539], [6.64, 1.864, 7.343], [7.368, 5.939, 6.273], [0.747, 5.466, 15.036], [0.288, 1.981, 12.458], [2.154, 9.707, 13.704], [0.546, 10.141, 14.074], [9.496, 8.738, 6.601], [3.752, 9.564, 5.946], [1.523, 3.654, 6.902], [3.116, 2.614, 13.684], [0.699, 1.541, 9.547], [4.619, 4.132, 10.382], [0.493, 5.216, 5.206], [9.911, 5.911, 9.835], [6.892, 3.44, 7.066], [9.7, 2.874, 13.188], [9.544, 8.254, 8.162], [1.056, 6.641, 5.831], [4.263, 7.977, 11.274], [8.981, 8.165, 10.711], [0.816, 0.021, 9.89], [3.296, 7.754, 7.81], [2.926, 1.389, 6.684], [8.011, 1.134, 6.946], [0.09, 0.339, 12.602], [5.081, 2.895, 11.347], [10.473, 7.84, 5.648], [5.292, 7.533, 5.913], [9.605, 1.288, 6.917], [10.063, 10.273, 6.536], [5.225, 0.57, 9.603], [0.107, 3.94, 6.198], [7.954, 8.522, 6.059], [10.096, 2.412, 5.809], [2.298, 5.248, 15.352], [6.261, 3.226, 18.666], [8.889, 6.741, 18.489], [2.349, 3.223, 22.581], [9.068, -0.278, 23.963], [7.615, 1.469, 18.824], [5.067, 6.728, 22.388], [3.822, -0.276, 23.973], [6.482, 1.474, 22.862], [8.994, 1.457, 20.366], [2.417, 8.402, 19.272], [2.212, 1.748, 19.036], [10.319, 3.226, 22.377], [0.971, 1.568, 20.744], [10.318, -0.275, 22.381], [5.118, 1.477, 24.339], [6.352, 8.426, 20.638], [5.067, -0.272, 22.385], [1.235, 4.974, 22.863], [7.128, 1.282, 16.737], [1.359, -0.274, 18.956], [9.037, 8.532, 20.305], [10.316, 6.725, 22.378], [2.348, 6.726, 22.583], [7.439, 8.349, 16.676], [10.366, 1.477, 24.337], [7.926, 8.475, 24.387], [7.925, 4.97, 24.392], [7.685, 8.465, 18.624], [6.482, 8.474, 22.865], [3.552, 6.497, 19.099], [5.942, 4.971, 20.72], [2.675, 1.474, 24.398], [10.084, 6.77, 20.204], [10.211, -0.261, 20.244], [4.038, 1.244, 19.695], [2.676, 8.475, 24.397], [0.996, 8.462, 20.79], [3.82, 6.724, 23.975], [7.597, -0.276, 22.571], [5.068, 3.232, 22.387], [2.347, -0.276, 22.585], [4.007, 9.254, 18.356], [1.235, 1.474, 22.866], [6.322, 1.44, 20.696], [7.68, 5.034, 18.519], [7.756, 5.158, 16.538], [10.367, 8.47, 24.337], [9.071, 6.721, 23.964], [10.014, 3.272, 20.23], [7.924, 1.472, 24.386], [5.032, -0.448, 20.192], [5.112, 6.816, 20.302], [1.234, 8.473, 22.866], [2.087, 5.076, 18.88], [7.598, 3.224, 22.572], [8.797, 3.188, 18.482], [8.984, -0.237, 18.49], [3.314, 3.641, 19.608], [7.594, 6.722, 22.579], [3.82, 3.224, 23.974], [10.366, 4.972, 24.334], [9.07, 3.222, 23.962], [0.974, 5.037, 20.686], [3.675, 1.275, 14.443], [5.117, 4.975, 24.349], [6.427, -0.284, 18.738], [2.674, 4.975, 24.394], [5.103, 3.09, 20.264], [1.043, 6.894, 18.74], [8.895, 5.004, 20.301], [5.119, 8.477, 24.343], [6.48, 4.972, 22.87], [7.407, 3.186, 16.025], [0.556, 3.023, 16.181], [7.884, -0.307, 15.417], [3.826, 6.864, 13.021], [8.758, 4.327, 11.23], [10.281, -0.01, 16.867], [9.177, 6.754, 15.141], [4.374, 9.403, 15.3], [8.96, 10.456, 10.592], [2.486, 1.72, 17.168], [4.687, 0.716, 16.929], [3.755, 8.5, 20.765], [5.063, 7.416, 16.545], [6.658, 2.843, 11.59], [7.577, 2.039, 13.52], [2.145, 9.307, 11.264], [0.86, 3.338, 18.69], [-0.368, 8.923, 14.398], [3.469, 6.284, 14.96], [2.417, 4.92, 16.936], [6.301, 6.711, 18.643]]}, "run_times": ["melt and quench of 2 cells with the learned potential PET-MAD, 64 runs (165 atoms): 2,866 to 7,043 s each on 4 vCPUs (AMD EPYC, Intel Xeon).", "r²SCAN relaxation, 124 runs (165 atoms): 115 to 1,288 s each on 16 vCPUs (AMD EPYC, Intel Xeon).", "HSE06 single point, 4 runs (165 atoms): 513 to 999 s each on 16 vCPUs (AMD EPYC, Intel Xeon)."]}